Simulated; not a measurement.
{"formula": "La2Rh2Ge", "space_group": "C2/c", "property": "plasma frequency and Fermi velocity", "method": {"name": "r²SCAN", "program": "The DFT code and BoltzTraP2 26.3.1", "known_error": "In our tests on 28 metals, its plasma frequencies missed the measured ones by 13% in the median and were mostly too high, most of all in the magnets Fe and FeSn, at 1.7 and 2.6 times the measured."}, "notes": ["BoltzTraP2 interpolated the bands from 2076 irreducible k-points. The sums over the Fermi surface are at 300 K, without spin–orbit coupling. The plasma frequency is Drude's, unscreened. All electrons are taken to have one mean free path λ, which isn't calculated. Correlations that make electrons heavier are left out."], "structure": {"cell": {"a": 10.1, "b": 5.599, "c": 7.996, "beta": 104.91}, "sites": [["La", "8f", 0.1476, 0.1541, 0.1483], ["Rh", "8f", 0.1293, 0.3709, 0.5039], ["Ge", "4e", 0, 0.6397, 0.25]], "relaxed_in": "r²SCAN", "starting_structure": "a calculated one from the Alexandria database"}, "values": {"plasma_frequency_eV": 2.49, "rms_fermi_velocity_1e5_m_per_s": 2.76, "resistivity_times_mean_free_path_1e-16_ohm_m2": 23.7, "lowest_plasma_frequency_eV": 2.28, "highest_plasma_frequency_eV": 2.83, "resistivity_times_mean_free_path_along_best_axis_1e-16_ohm_m2": 18.5, "resistivity_times_mean_free_path_along_worst_axis_1e-16_ohm_m2": 27.8}, "ground_state": {"method": "r²SCAN", "program": "dft", "energy_above_hull_meV_per_atom": 40, "magnetic_order": "none"}, "notes_on_the_results": {"notes": ["The plasma frequency is 2.83 eV at 9° from the normal to the ab plane, 2.31 at 9° from a and 2.28 along b, with a root mean square of 2.49. On their own k-mesh, these sums have 0.68 states per eV and atom at the Fermi level.", "The resistivity times λ is 18.5 × 10⁻¹⁶ Ω m² at 6° from the normal to the ab plane, 27.3 at 6° from a and 27.8 along b, with a harmonic mean of 23.7."]}, "run_times": {"this_property": ["r²SCAN single point with band energies, 8 runs (10 atoms, 200 k-points): from 14 s (bands at 115 k-points) to 49 s (bands at 1,038 k-points) on 16 vCPUs (AMD EPYC), summing to 4.0 min.", "BoltzTraP2, band interpolation and Boltzmann transport, 4 runs (10 atoms, 5 bands): from 3 s (115 irreducible k-points) to 16 s (2,076 irreducible k-points) on 4 vCPUs (AMD EPYC), summing to 26 s.", "Together these used 65 vCPU-minutes."]}}